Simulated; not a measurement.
{"property": "core-level binding energies and their shifts (XPS)", "surface": "amorphous SiO₂ with 4.1 OH per nm²", "species": "butanal (butanal), adsorbed whole. No atom of it is within bonding distance of the surface. It accepts 2 hydrogen bonds.", "structure_from": "r²SCAN+rVV10 in our DFT code relaxed it, after a search with a learned potential. It's the lowest structure found in which the adsorbate stays whole, but the search also met a lower product of a reaction. In that functional it lies at -1.19 eV from the clean slab and the free adsorbate.", "series": ["Core levels after adsorption of aldehydes and ketones on amorphous SiO₂ with 4.1 OH per nm², changing the groups on the carbonyl", "Core levels after adsorption of butanal on hydroxylated amorphous oxides, changing the oxide", "Core levels after adsorption of butanal on the metals, nitrides and oxides that meet in selective deposition, changing the surface", "Core levels after adsorption of butanal on amorphous SiO₂, changing how the surface is ended"], "slab": "The slab was cut from a glass that the learned potential PET-MAD-S 1.6 quenched from the melt, and that r²SCAN+rVV10 relaxed to zero stress. Its lower part is held, and the cut bonds there are capped with H or OH. That potential chose which silanols to condense, and annealed the top, and r²SCAN+rVV10 then chose among several forms. Here its cell has 61 O, 29 Si, 20 H and 4 C in all, on 1.45 nm², which makes 0.69 of the added species per nm². This is one patch of 1.5 nm² of one glass, whose sites differ from each other and from other patches'. It has strained small rings, and hollows about 5 Å deep. The clean face is metastable, as a rearranged form of a slab of 101 atoms lies about 1.6 eV lower in r²SCAN+rVV10.", "definition": "A binding energy is the energy that takes one electron out of that atom's core shell, with the other electrons relaxed and the nuclei held, as in the main line of an X-ray photoelectron spectrum (XPS). It counts from the clean face's vacuum level, with the substrate's own lines held where they are on the clean face, as spectra are aligned in practice. A measured spectrum counts from the sample's Fermi level, and so lies several eV lower, so it's the distances between the lines here, the substrate's included, that compare with one. A shift is this line less the other, so that a positive one is a higher binding energy. Its initial-state part is the change in the depth of the shell's Kohn–Sham level without a hole, and its final-state part is the rest, which is negative where the hole is better screened. Satellites, multiplets and vibrations are left out.", "method": "Plane-wave PAW DFT in VASP 6.6.1, in r²SCAN, HSE06 and PBEsol, all on that one structure, with a cutoff of 450 eV, real-space projectors, Gaussian smearing of 0.05 eV, the Γ point, and the Coulomb kernel cut off across the vacuum. The PAW files are O, Si_GW, H and C. Each energy is the difference of two self-consistent total energies, with and without the hole (ΔSCF). The hole is spherical and has no spin, and the rest of the core is frozen. The runs have no spin. The electron leaves the slab. Our own classical correction turns the thin slab, with a hole in every cell, into a thick solid with one hole. It treats the hole as a charge in a layered dielectric (after Komsa and Pasquarello, Phys. Rev. Lett. 110, 095505, 2013), whose permittivity is the slab's own answer to a field in r²SCAN. With a hole the bands' fillings are held, with few or no empty bands, so VASP's warnings of too few bands and of their order are expected. The energy is minimised until a step gains under 3 meV, or for at most 16 steps (twice, if those still gain over 30), in PBEsol from the ground state's orbitals, and then in each other functional from the last one's. That aims at the state which grows out of the ground state, though where the hole pulls an empty level down, electrons can drift into it. Charges are Bader's, from critic2, and count the hole's own. They're only a rough guide to a shift, since a hole makes its atom's basin swell, and the border between two atoms of one element moves easily. So a species' gain of Bader electrons overstates what the hole draws from the slab, most of all where its atom is bonded to the surface. A bond here is a distance within about 0.4 Å of the sum of two covalent radii.", "scale": "The calculation gives only differences, so each functional is made to match one measured line of each element, which no shift depends on: O 1s at 539.9 eV in H2O gas (as given by Ozaki et al., 2016); C 1s at 290.84 eV in CH4 gas (as given by Wang and Chong, 2025); Si 2p3/2 at 107.1 eV in SiH4 gas (our estimate from the 107.3 eV that Ozaki et al., 2016 give for Si 2p, which we take for the doublet's centre).", "known_errors": "Our lab check was on OH, water and small molecules on oxides, half of them on TiO₂. r²SCAN missed 14 measured shifts between two lines of one element in one sample by 0.30 eV on average, or 11% of their mean size (HSE06 by 0.31 eV and PBEsol by 0.29 eV), and by 1.1 at most, and had the right sign in 14 of the 14 of 0.2 eV or more. It missed 4 distances between lines of unlike elements by 0.34 eV on average, or 0.16% (HSE06 by 0.26 eV and PBEsol by 0.53 eV), and by 0.5 at most. That met our own marks. It had no case like this one, with such a species on this sort of substrate, so these values' errors may be larger. On the molecules by which we chose the PAW files, r²SCAN's shifts differed on average from those of all-electron PySCF, whose whole core relaxes, by 0.03 eV for O (2%; 8 molecules; 0.05 eV in the final-state part alone), 0.05 eV for C (1%; 10 molecules; 0.03 eV in the final-state part alone) and 0.18 eV for Si (7%; 6 molecules; 0.11 eV in the final-state part alone). In tests on a few insulators and semiconductors, a line moved by 0.03 eV on average and 0.16 at most with the holes twice as far apart, at the same coverage (21 holes, in PBEsol); by 0.03 eV on average and 0.10 at most with a thicker slab (9 holes, in PBEsol); by 0.01 eV on average and 0.08 at most with a finer k-mesh (15 holes, in PBEsol); by 0.03 eV on average and 0.13 at most with a cutoff of 600 eV and exact projectors (9 holes, in r²SCAN). Between our thin slabs of one compound, the distance of the substrate's own lines from each other varies by up to about 0.4 eV (0.7 in SrTiO₃). No shift of a surface species from a free molecule was checked against measurements, and such a one also has the error of the face's vacuum level. The lines are for this coverage, and include the field of the species in the other cells. In three PBEsol tests outside metals, a quarter of the coverage moved a line by 0.14 to 0.37 eV, or 14 to 27% of the species' change to the vacuum level. A line also depends on its structure: bonds 0.02 Å shorter moved one molecule's Hf 4f by 0.22 eV.", "substrate": {"about": "Its own lines are of a hole on one atom near the clean slab's middle, which is only 5 Å under its outermost atoms, moved by their initial-state shifts to the mean of that element's atoms there.", "binding_energy_eV": {"Si 2p3/2": {"r²SCAN": 108.86, "HSE06": 108.91, "PBEsol": 108.59}, "O 1s": {"r²SCAN": 538.2, "HSE06": 538.17, "PBEsol": 538.16}}, "standard_deviation_of_those_atoms'_levels_in_r²SCAN_eV": {"Si": 0.18, "O": 0.16}, "electronic_permittivity_in_the_slab's_middle_in_r²SCAN": 2.3, "change_of_the_vacuum_level_from_the_clean_face's_in_r²SCAN_eV": 0.21}, "lines": [{"line": "O 1s", "atom": "O1", "which_is": "O in butanal (which has no bond to the surface), bonded to C", "atoms_like_it_with_itself": 1, "bond_lengths_ang": {"C": [1.22]}, "hydrogen_bonds": ["accepted from O, 1.80 Å from the H", "accepted from O, 1.86 Å from the H"], "height_over_the_clean_face's_outermost_heavy_atom_ang": -0.3, "binding_energy_eV": {"r²SCAN": 538.66, "HSE06": 538.64, "PBEsol": 538.69}, "shifts": [{"from": "the substrate's own line", "eV": {"r²SCAN": 0.45, "HSE06": 0.47, "PBEsol": 0.53}, "initial-state_part_in_r²SCAN_eV": 0.52, "final-state_part_in_r²SCAN_eV": -0.07}, {"from": "free butanal's O bonded to C", "eV": {"r²SCAN": 0.46, "HSE06": 0.44, "PBEsol": 0.4}, "initial-state_part_in_r²SCAN_eV": 1.5, "final-state_part_in_r²SCAN_eV": -1.04}], "in_r²SCAN": {"bader_charge_without_and_with_the_hole_e": [-1.19, -0.69], "species'_gain_of_bader_electrons_with_the_hole": 0.1, "correction_for_the_hole's_images_already_included_eV": 2.26}}, {"line": "C 1s", "atom": "C2", "which_is": "C in butanal (which has no bond to the surface), bonded to H, O and C", "atoms_like_it_with_itself": 1, "bond_lengths_ang": {"H": [1.11], "O": [1.22], "C": [1.48]}, "height_over_the_clean_face's_outermost_heavy_atom_ang": -0.6, "doubt": "Its energy was slow to settle, probably as electrons drifted into a level that the hole pulls down. So every functional's value may include some or all of that transfer, and a measured line may be split, or lie higher. ", "binding_energy_eV": {"r²SCAN": 293.86, "HSE06": 294.07, "PBEsol": 293.72}, "shifts": [{"from": "free butanal's C bonded to H, O and C", "eV": {"r²SCAN": 0.21, "HSE06": 0.28, "PBEsol": 0.13}, "initial-state_part_in_r²SCAN_eV": 1.23, "final-state_part_in_r²SCAN_eV": -1.02}], "in_r²SCAN": {"bader_charge_without_and_with_the_hole_e": [0.91, -0.07], "species'_gain_of_bader_electrons_with_the_hole": 0.11, "correction_for_the_hole's_images_already_included_eV": 2.25}}, {"line": "C 1s", "atom": "C3", "which_is": "C in butanal (which has no bond to the surface), bonded to 3 H and C", "atoms_like_it_with_itself": 1, "bond_lengths_ang": {"H": [1.09, 1.09, 1.09], "C": [1.52]}, "height_over_the_clean_face's_outermost_heavy_atom_ang": -1.0, "binding_energy_eV": {"r²SCAN": 289.93, "HSE06": 289.92, "PBEsol": 289.88}, "shifts": [{"from": "free butanal's C bonded to 3 H and C", "eV": {"r²SCAN": -0.86, "HSE06": -0.88, "PBEsol": -0.93}, "initial-state_part_in_r²SCAN_eV": 0.01, "final-state_part_in_r²SCAN_eV": -0.87}], "in_r²SCAN": {"bader_charge_without_and_with_the_hole_e": [-0.01, -1.11], "species'_gain_of_bader_electrons_with_the_hole": 0.06, "correction_for_the_hole's_images_already_included_eV": 2.23}}, {"line": "C 1s", "atom": "C4", "which_is": "C in butanal (which has no bond to the surface), bonded to 2 H and 2 C", "atoms_like_it_with_itself": 1, "bond_lengths_ang": {"H": [1.09, 1.09], "C": [1.52, 1.52]}, "height_over_the_clean_face's_outermost_heavy_atom_ang": -0.5, "binding_energy_eV": {"r²SCAN": 290.46, "HSE06": 290.47, "PBEsol": 290.45}, "shifts": [{"from": "free butanal's C bonded to 2 H and 2 C (the one at 290.87 eV in r²SCAN, 1.52 and 1.52 Å from its heavy neighbours)", "eV": {"r²SCAN": -0.42, "HSE06": -0.42, "PBEsol": -0.49}, "initial-state_part_in_r²SCAN_eV": 0.41, "final-state_part_in_r²SCAN_eV": -0.83}], "in_r²SCAN": {"bader_charge_without_and_with_the_hole_e": [0.06, -1.08], "species'_gain_of_bader_electrons_with_the_hole": 0.06, "correction_for_the_hole's_images_already_included_eV": 2.27}}, {"line": "C 1s", "atom": "C5", "which_is": "C in butanal (which has no bond to the surface), bonded to 2 H and 2 C", "atoms_like_it_with_itself": 1, "bond_lengths_ang": {"H": [1.1, 1.1], "C": [1.48, 1.52]}, "height_over_the_clean_face's_outermost_heavy_atom_ang": -0.8, "binding_energy_eV": {"r²SCAN": 290.89, "HSE06": 290.91, "PBEsol": 290.87}, "shifts": [{"from": "free butanal's C bonded to 2 H and 2 C (the one at 291.14 eV in r²SCAN, 1.50 and 1.52 Å from its heavy neighbours)", "eV": {"r²SCAN": -0.26, "HSE06": -0.27, "PBEsol": -0.31}, "initial-state_part_in_r²SCAN_eV": 0.52, "final-state_part_in_r²SCAN_eV": -0.78}], "in_r²SCAN": {"bader_charge_without_and_with_the_hole_e": [0.02, -1.1], "species'_gain_of_bader_electrons_with_the_hole": 0.07, "correction_for_the_hole's_images_already_included_eV": 2.25}}], "agreement_of_the_functionals": {"shifts_whose_sign_they_agree_on": 6, "shifts_whose_sign_they_disagree_on": 0, "their_mean_span": "0.08 eV, or 18% of the shifts' mean size"}, "clean_face's_top_atoms'_binding_energies_in_r²SCAN_eV": ["O bonded to H and Si, 0.0 Å deep: 537.80", "O bonded to H and Si, 0.4 Å deep: 538.92", "O bonded to 2 Si, 2.8 Å deep: 538.15"], "structure": {"about": "In Å, with z along the outward normal. The atoms with lines are numbered, and the rest of the species and the slab's nearest atoms follow.", "cell_ang": [[12.048, 0.0, 0.0], [-0.184, 12.041, 0.0], [0.0, 0.0, 21.0]], "atoms": ["O1 0.00 0.00 0.00", "C2 1.07 -0.51 -0.29", "C3 3.59 2.40 -0.63", "C4 2.34 1.69 -0.13", "C5 2.35 0.21 -0.49", "H 3.59 3.45 -0.35", "H 3.67 2.34 -1.72", "H 4.49 1.94 -0.20", "H 2.25 1.79 0.95", "H 1.45 2.16 -0.55", "H 3.13 -0.35 0.05", "H 2.60 0.05 -1.55", "H 1.11 -1.61 -0.45", "H -1.19 -1.35 0.08", "H -1.01 1.56 0.03", "H -5.35 0.67 0.23", "O 1.12 4.15 -2.18", "O -1.62 -2.22 -0.07", "O 0.86 1.52 -3.20", "O -1.74 2.21 -0.02", "O 1.09 -1.14 -3.61", "O -5.73 4.36 -0.46", "Si 0.33 3.07 -3.12", "O -5.67 -0.25 0.33", "O 2.10 -3.46 -2.56", "O -4.52 2.05 -0.21", "O 3.28 3.98 -4.26", "O -6.68 -2.30 -0.90", "H -5.81 5.30 -0.69", "O -0.66 4.66 -0.41", "O -1.17 3.07 -2.50", "Si -4.62 3.40 -1.10", "Si 0.45 0.26 -4.18", "Si -1.66 3.50 -0.99", "Si 1.15 -2.78 -3.70", "O -2.18 -1.20 -2.44", "O -5.78 -0.28 -2.33"]}, "run_times": ["the ground state of a slab in VASP, in PBEsol and then r²SCAN and then HSE06, with its answer to a field (114 atoms): 544 s on 16 vCPUs (AMD EPYC).", "a core hole of a slab in VASP, in PBEsol and then r²SCAN and then HSE06, 5 runs (114 atoms): 470 to 777 s each on 16 vCPUs (AMD EPYC)."]}